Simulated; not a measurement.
{"formula": "Pr2CuO4", "space_group": "Cmce", "property": "magnetic ground state among collinear orders", "method": {"name": "r²SCAN+U (U = 3 eV on Cu)", "program": "our DFT code", "known_error": "It can choose the wrong order, or give one to a crystal that really has none, and on three antiferromagnets of divalent Cu in our tests, r²SCAN with a U made the strongest coupling 1.3 to 1.9 times the measured one. Its competing phases and elements may have used any of our builds. Put on one zero, their energies agreed within 0.13 meV per atom in nine of ten, but about one magnetic run in fifty ended in another state."}, "notes": ["The moments are spins alone, and a site's is that within a sphere whose radius is about 0.4 of its atom's shortest bond.", "A real form can lie above another if it is made at high pressure or temperature. DFT can also misrank two forms, as r²SCAN puts rutile above anatase, and hcp Co above bcc.", "Pr is calculated as trivalent, with its 4f electrons held in the core, so their moment and levels are left out. Its PAW file is pslibrary's, regenerated with an added f projector that was set by agreement with VASP.", "Pr's filled 4f level can really lie above the anions' bands, and narrow the gap greatly.", "In our tests on ten oxides and oxychlorides of divalent Cu, the gap in r²SCAN with a U missed measured ones by 0.4 eV on average, and was from 1.0 too narrow to 0.4 too wide."], "caution": "Some of these results are doubtful; see the notes after them.", "structure": {"cell": {"a": 5.279, "b": 12.957, "c": 5.467}, "sites": [["Pr", "8f", 0, 0.1382, 0.4871], ["Cu", "4a", 0, 0, 0], ["O", "8e", 0.25, 0.4876, 0.25], ["O", "8f", 0, 0.1842, 0.0561]], "relaxed_in": "r²SCAN+U (U = 3 eV on Cu)", "starting_structure": "a calculated one from the Materials Project"}, "values": {"magnetic_order_without_4f_moments": "antiferromagnetic", "kind_of_order_is_decided_in_this_method": true, "net_moment_without_4f_moments_μB_per_formula_unit": 0.0, "site_moments_without_4f_moments_μB": {"Cu": [0.61, -0.61]}, "list_of_orders": [{"order": "spins opposed in all of the Cu–Cu pairs at 3.81 Å, none at 5.49 Å, all at 6.98 Å and none at 7.02 Å", "energy_meV_per_magnetic_atom": -180}, {"order": "the ground state's order (spins opposed in all of the Cu–Cu pairs at 3.81 Å, none at 5.49 Å, none at 6.98 Å and all at 7.02 Å)", "energy_meV_per_magnetic_atom": -180}, {"order": "spins opposed in half of the Cu–Cu pairs at 3.81 Å, none at 5.49 Å, half at 6.98 Å and half at 7.02 Å", "energy_meV_per_magnetic_atom": -105}, {"order": "spins opposed in half of the Cu–Cu pairs at 3.81 Å, all at 5.49 Å, all at 6.98 Å and half at 7.02 Å", "energy_meV_per_magnetic_atom": -103}, {"order": "parallel spins", "energy_meV_per_magnetic_atom": 0}]}, "ground_state": {"method": "r²SCAN+U", "program": "our DFT code", "energy_above_hull_meV_per_atom": 24}, "notes_on_the_results": {"notes": ["By their coarse meshes of k-points, the list's energies can be several meV off.", "The crystal lies 24 meV per atom above another structure of this formula, a measured one (COD 1539848) in space group I4/mmm.", "Spins are opposed in all of the Cu–Cu pairs at 3.80 Å and in none at 5.28 Å. The spins form alternating (001) layers, 2.7 Å apart. The pairs that O bridges at over 140° are Cu–O–Cu at 3.80 Å (170°), all opposed.", "This is the lowest state found from nine collinear starts. The list's distances and energies, per Cu, are from rougher runs with fewer k-points, on the structure relaxed from parallel spins. With the two compared states relaxed and with the full k-points, this state lies 183 meV per Cu below parallel spins. The list leaves out further states, from −103 up. In the list, the state at 0 is a metal.", "The electrons with a U may settle in several states, and this is the lowest that a search found in this cell."]}}